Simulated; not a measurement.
{"formula": "Mn3ZnC", "space_group": "Pm-3m", "property": "surface energy and work function", "of": {"face": "(1 1 1)", "termination": "half a plane of C, with Mn3Zn at 1.15 Å beneath it as cut"}, "method": {"name": "r²SCAN on a slab", "program": "dft", "known_error": "In our r²SCAN tests on four faces of Fe and Ni, work functions were 0.25 to 1.0 eV too low, and Fe's mean surface energy matched measurement; other magnets' are untested."}, "notes": ["The slab was started in the crystal's magnetic order, and no other was tried at the face.", "The surface stress is rough: in our test on one face of a metal, it went from 0.8 to 1.9 N/m with the mesh and the thickness.", "The moments are sizes, for each element's outermost atoms, however deep those lie. Each is within a sphere whose radius is about 0.4 of its atom's shortest bond, so a change in that bond at the face changes the value by that alone.", "The cut leaves half of one plane on each side, and a face that ends in a whole plane can have very different values.", "The cut breaks 22.0 Mn–Mn (2.81 Å), 22.0 Mn–Zn (2.81 Å) and 11.0 Mn–C (1.99 Å) bonds per nm², for the two new faces together.", "The slab is bare and stoichiometric. A learned potential (PET-OMat) chose its cut and starting positions, from which r²SCAN relaxed it. A reconstruction may have been missed, and no other thickness was tried.", "The remaining notes are on the crystal's structure and ground state.", "A non-collinear magnetic order, of which none was calculated, may be lower.", "r²SCAN can give a metal moments that are too large, or that the real one lacks, and can choose the wrong order.", "r²SCAN's large moments on Mn made several metals' volumes over 5% too large in our tests."], "caution": "The crystal's structure or ground state is in some doubt; see the notes after the results.", "structure": {"cell": {"a": 3.97}, "sites": [["Mn", "3c", 0, 0.5, 0.5], ["Zn", "1a", 0, 0, 0], ["C", "1b", 0.5, 0.5, 0.5]], "relaxed_in": "r²SCAN", "starting_structure": "a calculated one from the Materials Project", "slab": {"atoms": 50, "thickness_A": 11.5, "surface_cell": {"a": 5.61, "b": 9.72, "gamma": 90.0}}}, "values": {"surface_energy_J_per_m2": 2.01, "work_function_eV": 4.72, "tensile_surface_stress_averaged_over_directions_N_per_m": 1.0, "outer_atoms_move_out_from_slab_middle_A": {"C": -0.16}, "moment_within_spheres_of_topmost_atoms_μB": {"Mn": {"least": 2.88, "greatest": 3.44}}, "their_moment_within_spheres_in_the_crystal_μB": {"Mn": 3.05}}, "ground_state": {"method": "r²SCAN", "program": "dft", "energy_above_hull_meV_per_atom": 0, "magnetic_order": "ferromagnetic", "kind_of_order_is_decided_in_this_method": false}, "notes_on_the_results": {"notes": ["Another cut of this face gives 2.01 J/m², as the mean of its two sides.", "The remaining notes are on the crystal's structure and ground state.", "The magnetic order is undecided, since the lowest states are too close to rank with confidence."]}, "run_times": {"this_property": ["The learned potential PET-OMat, first guess at the structure, which DFT may not use (5 atoms): 7 s on 4 vCPUs (Intel Xeon).", "The learned potential PET-OMat, screening and relaxations of candidate slabs, 3 runs (at most 96 atoms): from 24 s (1 face) to 1.8 min (7 faces) on 16 vCPUs, summing to 2.9 min.", "r²SCAN relaxation in a fixed cell (15 atoms, 100 k-points, spin-polarised, cell with vacuum, 5 steps): 91 s on 4 vCPUs (Intel Xeon 6975P-C).", "r²SCAN relaxation in a fixed cell, 4 runs (spin-polarised, cell with vacuum): from 44 s (25 atoms, 49 k-points, 5 steps) to 2.5 min (50 atoms, 28 k-points, 5 steps) on 16 vCPUs (Intel Xeon), summing to 5.5 min.", "r²SCAN single point, 4 runs (spin-polarised): from 18 s (5 atoms, 3,332 k-points) to 2.8 min (15 atoms, 196 k-points, cell with vacuum) on 4 vCPUs, summing to 4.8 min.", "r²SCAN single point, 5 runs (spin-polarised): from 25 s (25 atoms, 100 k-points, cell with vacuum) to 5.7 min (50 atoms, 60 k-points, cell with vacuum) on 16 vCPUs, summing to 10 min.", "Together these used 5.4 vCPU-hours.", "These runs were for 5 cuts of its faces together."]}}